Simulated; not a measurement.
{"formula": "TaNbNiP", "space_group": "P2_1/m", "property": "electric field gradients and quadrupole couplings", "method": {"name": "r²SCAN", "program": "our DFT code", "known_error": "In our tests on 74 crystals, 83 quadrupole couplings of various elements lay typically 10% from the measured ones, and within 25% four times in five, though small ones can be far off."}, "notes": ["The gradients are for atoms at rest. Vzz is the tensor's principal value of largest size. A coupling is the size of eQVzz/h, for the isotope's tabulated quadrupole moment Q (Stone, IAEA, INDC(NDS)-0833, 2021).", "Spin–orbit coupling is left out, which can move the gradients at and beside Ta. In our tests it moved some heavy elements' by next to nothing, and Bi's in Bi₂Se₃ by over half.", "The gradient at Ni is less sure than the known error says. In our repeats of gradients over 0.3 × 10²¹ V/m² that passed our other checks, our DFT code's and VASP's sizes differed by over a quarter at 17 of 48 sites of Ni and 12 of 44 of Ir, against 4% of all others."], "caution": "Some of these results are doubtful; see the notes after them.", "values": {"sites": {"Ta": {"Vzz_1e21_V_per_m2": -10.5, "asymmetry": 0.23, "isotope": "181Ta", "quadrupole_coupling_size_MHz": 807, "highest_NQR_line_MHz": 172}, "Nb": {"Vzz_1e21_V_per_m2": -1.53, "asymmetry": 0.83, "Vzz_axis": "towards a neighbouring Ni", "isotope": "93Nb", "quadrupole_coupling_size_MHz": 11.8, "highest_NQR_line_MHz": 1.86}, "Ni": {"Vzz_1e21_V_per_m2": -1.74, "asymmetry": 0.7, "isotope": "61Ni", "quadrupole_coupling_size_MHz": 6.81, "highest_NQR_line_MHz": 3.67}, "P": {"Vzz_1e21_V_per_m2": 0.65, "asymmetry": 0.76}}}, "structure": {"cell": {"a": 4.994, "b": 3.494, "c": 7.003, "beta": 110.05}, "sites": [["Ta", "2e", 0.1963, 0.25, 0.4243], ["Nb", "2e", 0.1905, 0.25, 0.9255], ["Ni", "2e", 0.641, 0.25, 0.2863], ["P", "2e", 0.6395, 0.25, 0.7844]], "relaxed_in": "r²SCAN", "starting_structure": "a calculated one from the Open Quantum Materials Database"}, "ground_state": {"method": "r²SCAN", "program": "our DFT code", "energy_above_hull_meV_per_atom": 15, "magnetic_order": "none"}, "notes_on_the_results": {"notes": ["By Löwdin's projections, Nb's d orbitals hold 4.44 electrons, and dxy + dx²−y² − (dxz + dyz)/2 − dz² is −0.05, with z along the axis of Vzz. These counts move charge from anions to cations, so they compare only between sites with like neighbours, and to about 0.03 electron. A positive imbalance makes Vzz more positive, but uneven p orbitals, which aren't counted, often outweigh it.", "At Ta, Ni and P, a coarser mesh of k-points may change the gradient by up to a quarter, or by 0.04 × 10²¹ V/m² where it is small.", "Where the asymmetry is near 1, Vzz's sign and axis say little."]}, "run_times": {"this_property": ["Our DFT code, r²SCAN single point with electric field gradients, 2 runs (8 atoms): 19 s (1,584 k-points) and 28 s (3,360 k-points) on 16 vCPUs (AMD EPYC).", "Our DFT code, r²SCAN single point (8 atoms, 756 k-points): 12 s on 16 vCPUs (AMD EPYC).", "Together these used 16 vCPU-minutes."]}}